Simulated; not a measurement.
{"formula": "Ti3Ni2Ga3", "space_group": "P-62m", "property": "Bader charges", "method": {"name": "r²SCAN, with Bader's analysis of the density", "program": "our DFT code", "known_error": "In our tests on over 100 crystals, our DFT code's and VASP's mean charges of an element differed by 0.01 e in the median, and by about 0.3 e at most, in perchlorates, where our DFT code's match a calculation with all the electrons."}, "notes": ["A Bader charge is not an oxidation state: in a salt it's usually smaller, and in an alloy it also counts how the atoms share the space.", "Our own script averages the atoms' charges, and gives any maximum of the density on a bond between two like atoms of a non-metal or metalloid to those atoms.", "Electrons between the atoms, as in an electride, count as an atom's unless the density has a maximum there."], "values": {"mean_charges_e": {"Ti": 1.35, "Ni": -1.23, "Ga": -0.53}, "mean_basin_volumes_Å3": {"Ti": 10.2, "Ni": 15.7, "Ga": 17.7}}, "structure": {"cell": {"a": 6.602, "c": 3.052}, "sites": [["Ti", "3f", 0.413, 0, 0], ["Ni", "2d", "1/3", "2/3", 0.5], ["Ga", "3g", 0.7631, 0, 0.5]], "relaxed_in": "r²SCAN", "starting_structure": "a calculated one from the Alexandria database"}, "ground_state": {"method": "r²SCAN", "program": "our DFT code", "energy_above_hull_meV_per_atom": 53, "magnetic_order": "none"}, "run_times": {"this_property": ["Our DFT code, r²SCAN single point with Bader charges (8 atoms, 1,024 k-points): 43 s on 4 vCPUs (AMD EPYC)."]}}